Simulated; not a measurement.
{"formula": "Sc5As3", "space_group": "P6_3/mcm", "property": "relaxed structure and formation energy", "method": {"name": "r²SCAN", "program": "dft", "known_error": "On compounds other than oxides and halides in our tests, it missed measured formation enthalpies by 0.06 eV per atom and volumes by 1.6% on average. Its competing phases and elements may have used any of our builds. Put on one zero, their energies agreed within 0.13 meV per atom in nine of ten, but about one magnetic run in fifty ended in another state."}, "notes": ["A learned potential took the relaxation's first steps, and DFT finished it. No distortion of lower symmetry was looked for, except any that an order of spins or orbitals brings, so the crystal may be unstable against one.", "The hull is built from a list of measured and predicted phases of these elements, in the same method. Most of those were relaxed by a learned potential and then loosely by DFT, which in a few left the potential's cell as it was.", "In our tests the cohesive energies of 22 transition metals missed by 0.4 eV per atom on average, and a compound carries its elements' errors in proportion.", "The states at the Fermi level are averaged over about 0.1 eV.", "A label such as Sc1 counts that element's sites, in the structure's order."], "caution": "Some of these results are doubtful; see the notes after them.", "values": {"formation_energy_eV_per_atom": -1.233, "energy_above_hull_meV_per_atom": 11, "cohesive_energy_eV_per_atom": 4.83, "band_gap_eV": 0.0, "states_at_fermi_level_per_eV_per_atom": 0.67, "unenhanced_sommerfeld_coefficient_mJ_per_K2_per_mol_of_atoms": 1.57, "density_g_per_cm3": 4.81, "volume_Å3_per_atom": 19.38, "magnetic_order": "antiferromagnetic", "kind_of_order_is_decided_in_this_method": false, "net_moment_μB_per_formula_unit": 0.0, "dimensions_of_bonding": 3, "is_polar": false, "nearest_neighbours_Å": {"Sc–As": 2.68, "Sc–Sc": 2.84}, "neighbours": {"Sc1": "8 Sc (2 at 2.84 and 6 at 3.35 Å) and 6 As at 2.85 Å [ScAs₆ octahedron, angles 73 to 97°]", "Sc2": "5 As (2 at 2.68, 1 at 2.91 and 2 at 3.03 Å) and 10 Sc (4 at 3.35, 2 at 3.44 and 4 at 3.46 Å)", "As": "9 Sc at 2.68 to 3.03 Å"}, "lowest_mixture_of_other_formulas": [{"formula": "Sc3As2", "space_group": "Pnma", "share_of_atoms": 0.75, "formation_energy_eV_per_atom": -1.324, "structure_is_from": "the Materials Project"}, {"formula": "Sc7As3", "space_group": "I4/mcm", "share_of_atoms": 0.25, "formation_energy_eV_per_atom": -0.996, "structure_is_from": "the Materials Project"}], "energy_above_that_mixture_meV_per_atom": 9}, "structure": {"cell": {"a": 7.942, "c": 5.678}, "sites": [["Sc", "4d", "1/3", "2/3", 0], ["Sc", "6g", 0.2498, 0, 0.25], ["As", "6g", 0.6159, 0, 0.25]], "relaxed_in": "r²SCAN", "before_relaxation": {"source": "a calculated one from the Alexandria database", "space_group": "P6_3/mcm", "cell": {"a": 7.963, "c": 5.688}, "sites": [["Sc", "4d", "1/3", "2/3", 0], ["Sc", "6g", 0.2491, 0, 0.25], ["As", "6g", 0.6145, 0, 0.25]]}}, "notes_on_the_results": {"notes": ["Through its 6 As, Sc1 shares faces with 8 Sc, edges with 3 Sc, and corners with 18 Sc (Sc–As–Sc 125 to 142°). Through its 5 As, Sc2 shares faces with 4 Sc, edges with 6 Sc, and corners with 16 Sc (Sc–As–Sc 80 to 140°).", "The formation energy is relative to hcp Sc (ferromagnetic in r²SCAN, unlike the real metal; the moments lower that metal by about 40 meV per Sc atom) and black As (not its usual form).", "The crystal lies 11 meV per atom above another structure of this formula, one from the Materials Project in space group Pnma. That structure has a formation energy of −1.244 eV per atom and 19.8 Å³ per atom, and is listed with 32 atoms in its primitive cell. On its own mesh of k-points, that structure's gap is zero in r²SCAN. The Materials Project or the COD lists a sample in that space group.", "The magnetic order is undecided, since the lowest states are too close to rank with confidence. DFT often gives a metal weak moments that the real one lacks, so this one's may not be real."]}, "run_times": {"relaxation_and_ground_state": ["The learned potential PET-MAD, first guess at the structure, which DFT may not use (16 atoms): 14 s on 4 vCPUs (Intel Xeon).", "r²SCAN single point, 4 runs (16 atoms): from 7 s (175 k-points, light settings) to 29 s (36 k-points, spin-polarised) on 4 vCPUs, summing to 69 s.", "r²SCAN single point, 10 runs (spin-polarised): from 10 s (16 atoms, 288 k-points, light settings) to 1.8 min (32 atoms, 144 k-points, light settings) on 16 vCPUs, summing to 5.5 min.", "r²SCAN relaxation, 2 runs (16 atoms, spin-polarised): 19 s (175 k-points, 6 steps) and 51 s (441 k-points, 4 steps) on 16 vCPUs (AMD EPYC).", "r²SCAN single point, 5 runs (spin-polarised, light settings): from 25 s (16 atoms, 175 k-points) to 4.0 min (32 atoms, 144 k-points) on 16 vCPUs (AMD EPYC), summing to 8.6 min.", "r²SCAN single point (16 atoms, 175 k-points, spin-polarised, light settings): 74 s on 4 vCPUs (AMD EPYC).", "r²SCAN single point with band energies (16 atoms, 441 k-points, bands at 96 k-points, spin-polarised): 51 s on 16 vCPUs (AMD EPYC).", "Together these used 4.5 vCPU-hours."]}}